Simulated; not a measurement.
{"formula": "LaTiAs", "space_group": "P4/nmm", "property": "magnetic ground state among collinear orders", "method": {"name": "r²SCAN", "program": "dft", "known_error": "On metals with no moment on V to Ni or in an f shell in our tests, it told rightly whether a magnet has a net moment or is an antiferromagnet in 4 of 7, gave moments to 7 of 18 that have no magnetic order, and made weak magnets' moments several times too large. Its competing phases and elements may have used any of our builds. Put on one zero, their energies agreed within 0.13 meV per atom in nine of ten, but about one magnetic run in fifty ended in another state."}, "notes": ["The moments are spins alone, and a site's is that within a sphere whose radius is about 0.4 of its atom's shortest bond.", "r²SCAN can give a metal moments that are too large, or that the real one lacks, and can choose the wrong order."], "caution": "Some of these results are doubtful; see the notes after them.", "structure": {"origin_choice": 2, "cell": {"a": 4.062, "c": 8.369}, "sites": [["La", "2c", 0.25, 0.25, 0.349], ["Ti", "2a", 0.75, 0.25, 0], ["As", "2c", 0.25, 0.25, 0.788]], "relaxed_in": "r²SCAN", "starting_structure": "a calculated one from the Alexandria database"}, "values": {"magnetic_order": "antiferromagnetic", "kind_of_order_is_decided_in_this_method": true, "net_moment_μB_per_formula_unit": 0.0, "site_moments_μB": {"Ti": [0.3, -0.3]}, "list_of_orders": [{"order": "the ground state's order (spins opposed in all of the Ti–Ti pairs at 2.88 Å)", "energy_meV_per_magnetic_atom": -0.8}, {"order": "La opposed to Ti (spins opposed in none of the Ti–Ti pairs at 2.88 Å, all of the La–Ti pairs at 3.56 Å and none of the La–La pairs at 6.51 Å) (0.3 μB on La and 0.5 μB on Ti)", "energy_meV_per_magnetic_atom": 0}, {"order": "spins opposed in half of the Ti–Ti pairs at 2.88 Å (0.1 μB on La and 0.5 μB on Ti)", "energy_meV_per_magnetic_atom": 4.2}]}, "ground_state": {"method": "r²SCAN", "program": "dft", "energy_above_hull_meV_per_atom": 140}, "notes_on_the_results": {"notes": ["By their coarse meshes of k-points, the list's energies can be several meV off.", "Spins are opposed in all of the Ti–Ti pairs at 2.87 Å and in none at 4.06 Å. The spins form alternating (100) layers, 2.0 Å apart.", "This is the lowest state found from 14 collinear starts. The list's distances and energies, per Ti, are from rougher runs with fewer k-points, on the structure relaxed from parallel spins. With the two compared states relaxed and with the full k-points, this state lies 3.1 meV per Ti below the state that parallel spins led to. Some spins of a parallel start turned over by themselves, so there is no relaxed parallel state to compare with. The list leaves out further states, from +7.3 up."]}}